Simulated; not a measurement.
{"formula": "SnIrTe", "space_group": "P2_1", "property": "relaxed structure and formation energy", "method": {"name": "r²SCAN", "program": "our DFT code", "known_error": "On compounds other than oxides and halides in our tests, it missed measured formation enthalpies by 0.06 eV per atom and volumes by 1.6% on average. Its competing phases and elements may have used any of our builds. Put on one zero, their energies agreed within 0.13 meV per atom in nine of ten, but about one magnetic run in fifty ended in another state."}, "notes": ["A learned potential took the relaxation's first steps, and DFT finished it. No distortion of lower symmetry was looked for, except any that an order of spins or orbitals brings, so the crystal may be unstable against one.", "The values with spin–orbit coupling rest on a further run, with no atom moved. All the others leave it out. In our tests on six compounds, our DFT code and VASP differed by 0.01 eV per atom on average in the coupling's effect on the formation energy.", "The hull is built from a list of measured and predicted phases of these elements, in the same method. Most of those were relaxed by a learned potential and then loosely by DFT, which in a few left the potential's cell as it was.", "In our tests the cohesive energies of 22 transition metals missed by 0.4 eV per atom on average, and a compound carries its elements' errors in proportion.", "A label such as Sn1 counts that element's sites, in the structure's order.", "With spin–orbit coupling a gap in r²SCAN is usually too narrow, so it needn't be nearer the real one than the gap without."], "caution": "Some of these results are doubtful; see the notes after them.", "structure": {"cell": {"a": 6.708, "b": 6.606, "c": 6.804, "beta": 115.21}, "sites": [["Sn", "2a", 0.1429, 0, 0.1324], ["Sn", "2a", 0.352, 0.4944, 0.4219], ["Ir", "2a", 0.2652, 0.1446, 0.5452], ["Ir", "2a", 0.2793, 0.6477, 0.0387], ["Te", "2a", 0.1496, 0.7702, 0.6282], ["Te", "2a", 0.3414, 0.2757, 0.9317]], "relaxed_in": "r²SCAN", "before_relaxation": {"source": "a calculated one from the Alexandria database", "space_group": "P2_1", "cell": {"a": 6.748, "b": 6.649, "c": 6.85, "beta": 115.36}, "sites": [["Sn", "2a", 0.1423, 0, 0.1341], ["Sn", "2a", 0.3525, 0.4952, 0.4227], ["Ir", "2a", 0.2647, 0.1456, 0.547], ["Ir", "2a", 0.2803, 0.6493, 0.0395], ["Te", "2a", 0.1503, 0.7727, 0.6288], ["Te", "2a", 0.3409, 0.2775, 0.9335]]}}, "values": {"formation_energy_eV_per_atom": -0.386, "energy_above_hull_meV_per_atom": 17, "cohesive_energy_eV_per_atom": 4.6, "band_gap_eV": 0.64, "gap_is_direct": false, "least_direct_gap_eV": 0.82, "density_g_per_cm3": 10.68, "volume_Å3_per_atom": 22.73, "magnetic_order": "none", "formation_energy_with_spin_orbit_eV_per_atom": -0.366, "band_gap_with_spin_orbit_eV": 0.48, "least_direct_gap_with_spin_orbit_eV": 0.65, "dimensions_of_bonding": 3, "is_polar": true, "nearest_neighbours_Å": {"Ir–Te": 2.6, "Sn–Ir": 2.61}, "neighbours": {"Sn1": "3 Ir (1 at 2.68 and 2 at 2.74 Å), 3 Te (1 at 2.92, 1 at 3.43 and 1 at 3.52 Å) and 1 Sn at 3.45 Å [2 more Te at 3.68 to 3.77 Å]", "Sn2": "3 Ir (1 at 2.61, 1 at 2.64 and 1 at 2.67 Å), 3 Te (1 at 2.96, 1 at 3.56 and 1 at 3.61 Å) and 1 Sn at 3.45 Å [2 more Te at 3.79 to 3.80 Å]", "Ir1": "3 Te (1 at 2.60, 1 at 2.65 and 1 at 2.72 Å), 3 Sn (1 at 2.61, 1 at 2.67 and 1 at 2.74 Å) and 1 Ir at 3.16 Å", "Ir2": "3 Te (1 at 2.61, 1 at 2.65 and 1 at 2.67 Å), 3 Sn (1 at 2.64, 1 at 2.68 and 1 at 2.74 Å) and 1 Ir at 3.16 Å", "Te1": "3 Ir (1 at 2.65, 1 at 2.67 and 1 at 2.72 Å) and 3 Sn (1 at 2.96, 1 at 3.52 and 1 at 3.56 Å)", "Te2": "3 Ir (1 at 2.60, 1 at 2.61 and 1 at 2.65 Å) and 2 Sn at 2.92 and 3.43 Å"}, "lowest_mixture_of_other_formulas": [{"formula": "Sn3Ir2Te3", "space_group": "R-3", "share_of_atoms": 0.889, "formation_energy_eV_per_atom": -0.454, "structure_is_from": "the Materials Project"}, {"formula": "Ir", "share_of_atoms": 0.111}], "energy_above_that_mixture_meV_per_atom": 17}, "notes_on_the_results": {"notes": ["With a gap as narrow as this crystal's, r²SCAN can put the wrong valley lowest, as it does in Ge.", "Through its 3 Te, each Sn shares edges with 1 Sn and 1 Ir, and corners with 4 Sn (Sn–Te–Sn 66 to 145°) and 7 Ir. Through its 3 Te, each Ir shares an edge with 1 Sn, and corners with 7 Sn and 6 Ir (Ir–Te–Ir 75 to 127°).", "The formation energy is relative to grey Sn, fcc Ir and trigonal Te.", "Another structure of this formula, one from Alexandria in space group P2_1/c, lies 15 meV per atom below the crystal. That structure has a formation energy of −0.401 eV per atom and 22.8 Å³ per atom, and is listed with 12 atoms in its primitive cell. On its own mesh of k-points, that structure's gap is 0.8 eV in r²SCAN (a full calculation, which looks between those k-points, may find it up to 1 eV narrower, or closed).", "No moments survive from a start with parallel spins.", "The band gap is indirect, from a point near k = (0.35, 0, −0.34) to the zone-boundary point k = (0, 0, 0.5). The least direct gap lies at a point near k = (0.03, 0, 0.43). Here k is in the reciprocal axes of the conventional cell.", "Without spin–orbit coupling, a narrow gap in r²SCAN of a compound of Sb, Te, Hg or Tl can be too wide as well as too narrow."]}, "run_times": {"relaxation_and_ground_state": ["The learned potential PET-MAD, first guess at the structure, which DFT may not use (12 atoms): 12 s on 4 vCPUs (AMD EPYC).", "Our DFT code, r²SCAN single point, 3 runs (12 atoms): from 13 s (48 k-points) to 39 s (150 k-points) on 4 vCPUs (AMD EPYC), summing to 74 s.", "Our DFT code, r²SCAN single point (12 atoms, 192 k-points): 14 s on 16 vCPUs (AMD EPYC).", "Our DFT code, r²SCAN relaxation (12 atoms, 72 k-points, 8 steps): 21 s on 16 vCPUs (AMD EPYC).", "Our DFT code, r²SCAN single point with band energies, 2 runs (12 atoms, 96 k-points): 23 s (bands at 96 k-points) and 28 s (bands at 156 k-points) on 16 vCPUs (AMD EPYC).", "Our DFT code, r²SCAN single point with band energies (12 atoms, 96 k-points, bands at 10 k-points): 28 s on 4 vCPUs (AMD EPYC).", "Our DFT code, r²SCAN+SOC single point with band energies, 2 runs (12 atoms, 48 k-points): 24 s (with a search for the band edges over many further k-points) and 27 s (bands at 16 k-points) on 16 vCPUs (AMD EPYC).", "Together these used 44 vCPU-minutes."]}}